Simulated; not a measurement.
{"formula": "NiHf2S4", "space_group": "Fd-3m", "property": "orbital make-up of the electronic states", "method": {"name": "r²SCAN, with Löwdin's projections of the states", "program": "our DFT code", "known_error": "In our tests on 61 crystals, our DFT code and VASP agreed within 0.05 eV on a centre and 1 point on a share nine times in ten, but another choice of orbitals often changes a share by 10 to 60% of itself, and typically moves a centre by 0.1 eV, or by 0.3 for an early metal's d and 0.7 for a metal's p."}, "notes": ["Our DFT code projects the states on free atoms' orbitals, made orthogonal by Löwdin's method, and our own script averages over energy, so counts and shares are approximate.", "A shell's centre is the mean energy of the middle 80% of its filled states, over all its element's atoms, and its marks are the means around their 10% and 90% points. Its count includes its share of the bonds, so a formally empty shell has one too.", "Energies are from the Fermi level, and states are counted down to −12 eV, or −17 for Hf 5d and S 3p. A shell may have gaps between its marks, so its centre is a mean and needn't be a level. Weight in a distant band can pull a mark far out, and the centre too.", "Densities of states are of both spins, and are converged to about 5%, except beside narrow peaks and in dips. Those at the Fermi level are averaged over about 0.1 eV, so beside a steep edge they take in its tail.", "The rest of the states lies in shells that aren't named, such as most elements' outer s, or in no orbital, as between the atoms. Most metals' empty p shells aren't projected on, so their neighbours' counts and shares take in part of that weight.", "These states are calculated without spin–orbit coupling, which would split Hf 5d."], "caution": "The crystal's structure or ground state is in some doubt; see the notes after the results.", "values": {"filled_shells": {"Ni 3d": {"electrons_per_atom": 8.9, "centre_eV": -1.08, "lower_mark_eV": -4.0, "upper_mark_eV": -0.4}, "Hf 5d": {"electrons_per_atom": 2.8, "centre_eV": null, "lower_mark_eV": null, "upper_mark_eV": -0.8}, "S 3p": {"electrons_per_atom": 4.6, "centre_eV": -4.51, "lower_mark_eV": -6.2, "upper_mark_eV": -2.6}}, "states_at_the_fermi_level_per_eV_per_atom": 0.21, "mean_states_per_eV_per_atom_in_ranges_from_the_fermi_level": {"−1.5 to 0 eV": 0.95, "−0.3 to 0 eV": 0.39, "0 to 0.3 eV": 0.26, "0 to 1.5 eV": 0.39}, "shares_at_the_fermi_level_percent": {"Ni 3d": 44, "Hf 5d": 32, "S 3p": 17, "the rest": 7}, "states_at_the_fermi_level_per_eV_per_atom_of_its_element": {"Ni 3d": 0.64, "Hf 5d": 0.23, "S 3p": 0.062}}, "structure": {"origin_choice": 2, "cell": {"a": 10.208}, "sites": [["Ni", "8a", 0.125, 0.125, 0.125], ["Hf", "16d", 0.5, 0.5, 0.5], ["S", "32e", 0.2498, 0.2498, 0.2498]], "relaxed_in": "r²SCAN", "starting_structure": "a calculated one from the Alexandria database"}, "ground_state": {"method": "r²SCAN", "program": "our DFT code", "energy_above_hull_meV_per_atom": 72, "magnetic_order": "none"}, "notes_on_the_results": {"notes": ["Part of Hf 5d lies far down, among the s bands, which pull its lower mark down to −12.2 eV, and can pull its centre too, which comes out at −4.64 eV, so neither is given as a value.", "Within 1.5 eV of the Fermi level the density of states, per eV and atom and averaged over about 0.1 eV, is highest (2.16) at −1.00 eV. It stays above half of that from −1.18 to −0.83 eV. Within 1.5 eV of the Fermi level it is lowest (0.053) at the lower end of that range.", "The remaining notes are on the crystal's structure and ground state.", "Another structure of this formula, one built by analogy with a form of NiZr₂S₄, in space group Cm, lies 59 meV per atom below the crystal."]}, "run_times": {"this_property": ["Our DFT code, r²SCAN single point with density of states (14 atoms, 6×6×6 k-mesh, 11×11×11 k-mesh for the density of states): 13 s on 16 vCPUs (Intel Xeon)."]}}